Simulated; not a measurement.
{"formula": "Y2CuAuO4", "space_group": "P-6m2", "property": "phonon spectrum", "method": {"name": "harmonic phonons by finite displacements in r²SCAN", "program": "The DFT code for the forces and phonopy 4.13 for the interpolation, with our own scripts for the force constants and sums", "known_error": "In our tests of r²SCAN on insulators without moments, the highest optical frequency at Γ, without any longitudinal shift, was typically 1.3% from the measured one (91 crystals) and the entropy at 298 K 1.2% (62), with nine in ten within about 6 and 4%, but one soft polar mode was 30% too low."}, "notes": ["The force constants are from frozen waves at 8 distinct wavevectors, on a superlattice that is at least 14 Å across.", "The LO–TO splitting is from Born charges and ε∞ found by perturbation theory with r²SCAN.", "The optical frequencies at Γ are without the shift of the longitudinal modes.", "The sums over the modes are given whether or not the crystal survives to each temperature, and leave out anharmonicity and thermal expansion.", "An instability between the calculated wavevectors could be missed, as could a weak one to a uniform strain.", "The Debye temperature is that of a Debye spectrum with the same mean frequency, and can lie far from the usual one, which rests on the sound waves.", "The dispersion's lines are in the reciprocal axes of the conventional cell, and run from Γ up to the wave that doubles the primitive cell. A point with * is interpolated, which is least sure for the lowest branches, and can make a real mode imaginary. At ζ = 0 the longitudinal modes have their shift for that direction.", "The values leave out spin–orbit coupling.", "The remaining notes are on the crystal's structure and ground state.", "r²SCAN binds monovalent Cu in oxides too weakly against divalent Cu and the metal, by about 0.1 eV for each Cu atom in our test against measurement. So it makes Cu₂O unstable against CuO and Cu, though the real one is stable.", "r²SCAN puts Cu's and Ag's filled d levels too high, so such a compound's gap is typically 0.8 to 1.5 eV too narrow, and can close."], "structure": {"cell": {"a": 3.545, "c": 11.691}, "sites": [["Y", "2g", 0, 0, 0.2421], ["Cu", "1c", "1/3", "2/3", 0], ["Au", "1f", "2/3", "1/3", 0.5], ["O", "2h", "1/3", "2/3", 0.1546], ["O", "2i", "2/3", "1/3", 0.3272]], "relaxed_in": "r²SCAN", "starting_structure": "a calculated one from the Open Quantum Materials Database"}, "values": {"has_imaginary_modes": false, "highest_frequency_cm-1": 729, "optical_frequencies_at_gamma_cm-1": [33, 33, 78, 78, 122, 122, 154, 188, 236, 301, 301, 333, 333, 374, 374, 398, 398, 569, 653, 677, 715], "highest_longitudinal_frequency_at_gamma_cm-1": 729, "frequencies_at_zone_boundary_cm-1": {"A": [17, 17, 20, 20, 81, 85, 85, 106, 119, 119, 209, 267, 312, 312, 316, 316, 385, 385, 392, 392, 653, 674, 681, 729], "M": [46, 56, 58, 67, 93, 96, 116, 143, 150, 184, 284, 285, 329, 333, 345, 359, 362, 376, 450, 470, 579, 594, 613, 651], "L": [47, 50, 58, 79, 87, 96, 116, 146, 147, 185, 281, 285, 333, 343, 344, 348, 361, 375, 455, 466, 579, 594, 613, 651]}, "dispersion_cm-1": {"(ζ, 0, 0)": {"ζ = 0": [0, 0, 0, 33, 33, 78, 80, 122, 129, 154, 188, 236, 301, 301, 333, 374, 374, 397, 398, 467, 569, 653, 677, 715], "ζ = 1/8*": [18, 37, 53, 65, 82, 90, 93, 123, 143, 158, 177, 230, 305, 336, 344, 368, 370, 390, 395, 471, 572, 630, 665, 703], "ζ = 1/4": [36, 54, 57, 88, 91, 106, 125, 130, 143, 187, 205, 225, 314, 344, 345, 363, 374, 389, 411, 476, 578, 600, 644, 680], "ζ = 3/8*": [50, 51, 57, 73, 96, 107, 120, 133, 144, 188, 263, 263, 324, 332, 352, 353, 362, 382, 441, 474, 580, 593, 623, 659], "ζ = 1/2": [46, 56, 58, 67, 93, 96, 116, 143, 150, 184, 284, 285, 329, 333, 345, 359, 362, 376, 450, 470, 579, 594, 613, 651]}, "(ζ, ζ, 0)": {"ζ = 0": [0, 0, 0, 33, 33, 78, 80, 122, 129, 154, 188, 236, 301, 301, 333, 374, 374, 397, 398, 467, 569, 653, 677, 715], "ζ = 1/6*": [41, 55, 56, 84, 95, 122, 127, 131, 149, 190, 218, 228, 318, 342, 348, 362, 369, 389, 421, 475, 579, 595, 636, 672], "ζ = 1/4": [46, 56, 57, 70, 89, 99, 113, 176, 193, 195, 258, 259, 311, 343, 343, 359, 367, 386, 452, 476, 576, 590, 614, 652], "ζ = 1/3*": [38, 56, 61, 66, 85, 93, 107, 178, 238, 241, 242, 242, 303, 336, 346, 359, 371, 384, 464, 480, 571, 587, 606, 646], "ζ = 1/2": [46, 56, 58, 67, 93, 96, 116, 143, 150, 184, 284, 285, 329, 333, 345, 359, 362, 376, 450, 470, 579, 594, 613, 651]}, "(0, 0, ζ)": {"ζ = 0": [0, 0, 0, 33, 33, 78, 78, 122, 122, 157, 188, 269, 301, 301, 333, 333, 374, 374, 398, 398, 653, 677, 678, 729], "ζ = 1/8*": [4, 4, 24, 32, 32, 79, 79, 121, 121, 150, 193, 269, 302, 302, 331, 331, 375, 375, 398, 398, 653, 676, 679, 729], "ζ = 1/4*": [9, 9, 28, 28, 47, 82, 82, 121, 121, 135, 201, 268, 305, 305, 326, 326, 379, 379, 396, 396, 653, 675, 680, 729], "ζ = 3/8*": [13, 13, 24, 24, 68, 84, 84, 118, 120, 120, 207, 267, 309, 309, 321, 321, 383, 383, 394, 394, 653, 674, 681, 729], "ζ = 1/2": [17, 17, 20, 20, 81, 85, 85, 106, 119, 119, 209, 267, 312, 312, 316, 316, 385, 385, 392, 392, 653, 674, 681, 729]}}, "density_of_states": {"bin_width_cm-1": 40, "percent_of_modes": [1, 15, 12, 7, 7, 3, 5, 3, 13, 11, 1, 6, 0, 0, 7, 4, 5, 1, 0]}, "mean_frequency_cm-1": 292, "mean_frequency_by_element_cm-1": {"Y": 177, "Cu": 160, "Au": 86, "O": 434}, "debye_temperature_of_the_mean_frequency_K": 560, "widest_gap_cm-1": 89, "branch_groups": [{"branches": 12, "range_cm-1": [0, 285], "kinetic_energy_percent": {"Y": 45, "Au": 24, "Cu": 23}}, {"branches": 8, "range_cm-1": [301, 480], "kinetic_energy_percent": {"O": 93}}, {"branches": 4, "range_cm-1": [569, 729], "kinetic_energy_percent": {"O": 92}}], "zero_point_energy_meV_per_atom": 54.3, "vibrational_free_energy_meV_per_atom": {"50 K": 54, "100 K": 50, "200 K": 36, "298 K": 13, "600 K": -96, "1000 K": -296}, "vibrational_entropy_J_per_K_mol_atoms": {"50 K": 3.6, "100 K": 9.1, "200 K": 18.7, "298 K": 26.2, "600 K": 41.8, "1000 K": 54.1}, "isochoric_heat_capacity_J_per_K_mol_atoms": {"50 K": 5.7, "100 K": 10.6, "200 K": 17.1, "298 K": 20.4, "600 K": 23.6, "1000 K": 24.4}, "isochoric_specific_heat_at_298_K_J_per_g_K": 0.325, "mean_on_site_force_constant_N_per_m": {"Y": 213, "Cu": 184, "Au": 176, "O": 197}, "rms_displacement_along_one_axis_at_298_K_Å": {"Y": 0.091, "Cu": 0.116, "Au": 0.103, "O": 0.09}, "rms_displacement_along_one_axis_at_0_K_Å": {"Y": 0.039, "Cu": 0.05, "Au": 0.037, "O": 0.055}, "rms_displacement_by_axis_at_298_K_Å": {"Y": {"c": 0.125, "perpendicular to c": 0.069}, "Cu": {"c": 0.079, "perpendicular to c": 0.131}, "Au": {"c": 0.079, "perpendicular to c": 0.114}, "O": {"c": 0.083, "perpendicular to c": 0.093}}}, "ground_state": {"method": "r²SCAN", "program": "dft", "energy_above_hull_meV_per_atom": 95, "magnetic_order": "none"}, "notes_on_the_results": {"notes": ["The zone's boundary is listed only where a wave doubles the cell. The softest mode there has 58% of its kinetic energy on Y, 21% on Cu and 21% on O, and moves the atoms mostly perpendicular to c."]}, "run_times": {"this_property": ["r²SCAN single point, 11 runs (8 atoms, 256 k-points): 12 to 30 s each on 4 vCPUs (AMD EPYC), summing to 4.7 min.", "r²SCAN single point, 49 runs: from 12 s (16 atoms, 128 k-points) to 41 s (32 atoms, 64 k-points) on 16 vCPUs (AMD EPYC), summing to 22 min.", "r²SCAN DFPT permittivity and Born charges with their ground state (8 atoms, 192 k-points, further k-points of its own for the field's response): 12 s on 16 vCPUs (AMD EPYC).", "phonopy, phonon spectrum and thermal properties from given force constants (8 atoms): 2 s on 4 vCPUs (AMD EPYC).", "phonopy, phonon density of states from given force constants (8 atoms): 2 s on 4 vCPUs (AMD EPYC).", "phonopy, phonon dispersion from given force constants (8 atoms): 1 s on 4 vCPUs (AMD EPYC).", "Together these used 6.3 vCPU-hours."]}}